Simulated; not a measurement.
{"material": "amorphous Ba₀.₅Zn₀.₅O₀.₇₃N₀.₁₈ on GaN", "family": "amorphous insulators on GaN and silicon carbide", "design": {"channel": "GaN", "host": "Ba", "guest": "Zn", "share": 0.5, "nitrogen": 0.2}, "what": "one cell of amorphous Ba₀.₅Zn₀.₅O₀.₇₃N₀.₁₈", "formula": "Ba29Zn29N10O43", "method": "Quenched from the melt with the learned potential PET-MAD, which also gave the vibrations, and relaxed with its cell in r²SCAN (our DFT code). The gap with vibrations is from one snapshot, so its difference from the gap at rest is noisy. A gap is at Γ. It passes over one filled level for every 20 anions, and up to as many empty ones that are spread over fewer than ten atoms. The optical permittivity is from r²SCAN in VASP.", "check_against_measurements": {"summary": "Barriers for holes were compared with 18 photoemission values from three groups, mostly of simple oxides on GaN. A change of insulator within one group's values was 0.63 eV off, against 1.03 eV for predicting no change, but among the metal oxides alone it was hardly better than predicting no change. Barriers for electrons failed the same check (1.6 eV off, no better than no change), and oxynitrides, the interface's own dipole and the other properties are unchecked.", "properties": {"barrier for holes": {"bar": "missed, with an error in a change of 0.63 eV, where 0.5 was allowed and predicting no change gives 1.03", "least_change_taken_as_resolved": "0.65 eV"}}, "failed": {"barrier for electrons": "an error in a change of 1.63 eV, against a bar of 0.50 and 1.60 for predicting no change"}}, "known_limit": "Against 12 measured cases on GaN and SiC, ten of this method's conduction edges were within about 0.8 eV, as often high as low. MgO's was about 3 eV too low, and that of an oxide of Al and Ti 1.5 eV too high. So a change in the barrier for electrons between insulators was no better than predicting none.", "caveats": ["By our own rule, a cell is partly crystallised if its cations' strongest Bragg peak is over half a perfect crystal's. Glassy ones have 0.15 to 0.4 of it, and some lie between.", "The hybrid's gaps of these glasses can miss those of real films by about 2 eV either way. Silica's is 9.9 eV against a measured 8.9 (Afanas'ev and Stesmans, 2000), and MgO's barriers on GaN are 2.3 eV for holes and 0.1 for electrons, against a measured 1.2 and 2.8 (Supardan and colleagues, 2019)."], "quench_ps": 14.1, "partly_crystallised": false, "density_g_cm3": 5.037, "optical_permittivity_zz": 3.935, "gap_ev": {"r2scan": 1.482, "hse06": 2.317, "dielectric_dependent_pbe0": 3.065, "dielectric_dependent_pbe0_with_vibrations": 2.971}, "cations": {"Ba": {"anions_around": 4.931, "median_bond_angstrom": 2.689}, "Zn": {"anions_around": 3.207, "median_bond_angstrom": 1.934}}, "largest_force_left_ev_angstrom": 0.038, "structure_from_learned_potential": {"lattice_angstrom": [[13.038, 0.0, 0.0], [0.0, 13.038, 0.0], [0.0, 0.0, 13.038]], "sites_fractional": [["O", 0.3849, 0.8056, 0.236], ["O", 0.4259, 0.2564, 0.1474], ["O", 0.7241, 0.6859, 0.6486], ["Ba", 0.1816, 0.9803, 0.024], ["O", 0.0294, 0.101, 0.9196], ["Zn", 0.7676, 0.2709, 0.9825], ["Ba", 0.4394, 0.3351, 0.9703], ["Zn", 0.3795, 0.3287, 0.2689], ["Zn", 0.0709, 0.0156, 0.8018], ["Zn", 0.829, 0.241, 0.571], ["Zn", 0.9717, 0.8438, 0.8403], ["O", 0.1158, 0.8832, 0.8693], ["N", 0.9304, 0.2035, 0.668], ["N", 0.7523, 0.2192, 0.2795], ["O", 0.8842, 0.5531, 0.492], ["Zn", 0.475, 0.3689, 0.647], ["Ba", 0.6051, 0.7526, 0.5155], ["Zn", 0.9709, 0.5596, 0.8228], ["Zn", 0.4027, 0.9154, 0.1313], ["Ba", 0.6059, 0.1929, 0.742], ["O", 0.7655, 0.3544, 0.5068], ["Ba", 0.9918, 0.489, 0.0824], ["Ba", 0.3176, 0.6565, 0.1146], ["Ba", 0.2529, 0.9617, 0.603], ["O", 0.9525, 0.9401, 0.7265], ["O", 0.7283, 0.1239, 0.993], ["O", 0.2232, 0.8568, 0.4459], ["Zn", 0.9715, 0.9175, 0.2678], ["Ba", 0.7489, 0.5014, 0.6547], ["Zn", 0.8139, 0.881, 0.3828], ["N", 0.9313, 0.4533, 0.7407], ["O", 0.3407, 0.0761, 0.4621], ["Ba", 0.4602, 0.9519, 0.3483], ["O", 0.6616, 0.9952, 0.7793], ["N", 0.8224, 0.9567, 0.2551], ["O", 0.1688, 0.3111, 0.6476], ["Zn", 0.0768, 0.1958, 0.6233], ["O", 0.4475, 0.5068, 0.6066], ["Ba", 0.549, 0.0152, 0.943], ["N", 0.9652, 0.8433, 0.3946], ["O", 0.89, 0.3065, 0.0651], ["Ba", 0.1863, 0.0162, 0.3362], ["N", 0.2359, 0.2747, 0.2687], ["O", 0.6458, 0.3615, 0.0149], ["Zn", 0.0912, 0.7992, 0.4447], ["Zn", 0.4824, 0.7905, 0.9469], ["Ba", 0.9287, 0.0188, 0.5507], ["Ba", 0.2925, 0.6799, 0.4948], ["Ba", 0.4845, 0.5734, 0.7933], ["O", 0.4677, 0.6255, 0.4023], ["O", 0.7343, 0.1273, 0.5502], ["O", 0.3613, 0.8452, 0.0053], ["Zn", 0.4933, 0.5078, 0.2745], ["O", 0.505, 0.6029, 0.1757], ["Ba", 0.009, 0.5934, 0.3377], ["Ba", 0.1763, 0.7098, 0.8312], ["O", 0.8694, 0.6423, 0.0935], ["O", 0.7634, 0.8877, 0.5176], ["Zn", 0.84, 0.4395, 0.4143], ["Zn", 0.8795, 0.3216, 0.7445], ["O", 0.0879, 0.1361, 0.4801], ["Zn", 0.669, 0.9987, 0.5472], ["Zn", 0.1881, 0.4164, 0.2648], ["Zn", 0.2289, 0.481, 0.9145], ["Ba", 0.9094, 0.067, 0.0698], ["Ba", 0.068, 0.2901, 0.863], ["Zn", 0.3985, 0.7978, 0.7335], ["O", 0.9657, 0.7027, 0.7945], ["N", 0.5158, 0.8155, 0.7989], ["O", 0.3309, 0.5826, 0.9218], ["O", 0.6077, 0.7474, 0.0015], ["Zn", 0.6642, 0.409, 0.8705], ["O", 0.6051, 0.8062, 0.3283], ["Ba", 0.2753, 0.2669, 0.4833], ["Zn", 0.5561, 0.9278, 0.7058], ["O", 0.1571, 0.0924, 0.7124], ["O", 0.8766, 0.8742, 0.9583], ["Zn", 0.4609, 0.4888, 0.4671], ["Zn", 0.4566, 0.0984, 0.5551], ["O", 0.7594, 0.2956, 0.8285], ["O", 0.091, 0.5329, 0.9158], ["Zn", 0.887, 0.7594, 0.0309], ["Ba", 0.0639, 0.4695, 0.5859], ["O", 0.1003, 0.6612, 0.5012], ["O", 0.4622, 0.1649, 0.8794], ["Ba", 0.3067, 0.2122, 0.7608], ["N", 0.4586, 0.2365, 0.5976], ["Ba", 0.9032, 0.7321, 0.5915], ["Zn", 0.4963, 0.7169, 0.2826], ["O", 0.1116, 0.4187, 0.3986], ["O", 0.6709, 0.5556, 0.8623], ["O", 0.537, 0.3843, 0.7834], ["O", 0.2489, 0.3402, 0.9013], ["Ba", 0.8322, 0.0726, 0.8153], ["Ba", 0.6727, 0.5674, 0.0612], ["Ba", 0.6214, 0.2587, 0.431], ["Ba", 0.6049, 0.184, 0.1386], ["O", 0.1581, 0.5353, 0.1915], ["Ba", 0.6731, 0.8544, 0.1578], ["O", 0.3067, 0.0306, 0.175], ["Zn", 0.8314, 0.3104, 0.2006], ["O", 0.893, 0.4222, 0.2798], ["O", 0.2844, 0.7675, 0.6706], ["Zn", 0.7892, 0.0875, 0.2854], ["Zn", 0.3052, 0.174, 0.1815], ["Ba", 0.0283, 0.259, 0.3429], ["O", 0.5343, 0.9878, 0.1491], ["N", 0.474, 0.3941, 0.3567], ["Ba", 0.72, 0.7562, 0.8291], ["N", 0.5245, 0.965, 0.5653], ["O", 0.0597, 0.9846, 0.1776]]}, "structure_after_r2scan": {"lattice_angstrom": [[12.871, 0.352, 0.278], [0.352, 12.864, 0.014], [0.278, 0.014, 13.368]], "sites_fractional": [["O", 0.3867, 0.8548, 0.2646], ["O", 0.43, 0.2727, 0.143], ["O", 0.698, 0.688, 0.6509], ["Ba", 0.1946, 0.9789, 0.0188], ["O", 0.0245, 0.0911, 0.9131], ["Zn", 0.7715, 0.2773, 0.9709], ["Ba", 0.4315, 0.3321, 0.9632], ["Zn", 0.3851, 0.3432, 0.2661], ["Zn", 0.0841, 0.003, 0.7997], ["Zn", 0.8373, 0.2391, 0.5729], ["Zn", 0.9603, 0.8542, 0.8467], ["O", 0.109, 0.8714, 0.88], ["N", 0.9422, 0.2146, 0.6676], ["N", 0.7517, 0.2166, 0.2671], ["O", 0.8594, 0.5634, 0.4779], ["Zn", 0.4677, 0.3716, 0.642], ["Ba", 0.6015, 0.7604, 0.5081], ["Zn", 0.9562, 0.5464, 0.8297], ["Zn", 0.4162, 0.9291, 0.137], ["Ba", 0.6067, 0.1971, 0.7382], ["O", 0.7741, 0.3521, 0.5011], ["Ba", 0.9755, 0.4994, 0.1015], ["Ba", 0.3017, 0.6567, 0.114], ["Ba", 0.2759, 0.964, 0.5879], ["O", 0.9667, 0.9335, 0.7238], ["O", 0.7449, 0.1284, 0.9797], ["O", 0.2247, 0.8419, 0.4649], ["Zn", 0.9876, 0.9104, 0.2702], ["Ba", 0.7213, 0.5012, 0.6407], ["Zn", 0.8236, 0.8838, 0.3884], ["N", 0.9026, 0.4873, 0.7204], ["O", 0.3687, 0.0736, 0.4462], ["Ba", 0.5195, 0.9784, 0.3365], ["O", 0.6751, 0.9898, 0.7484], ["N", 0.8308, 0.9469, 0.2569], ["O", 0.1841, 0.3069, 0.6368], ["Zn", 0.0912, 0.1925, 0.6245], ["O", 0.4459, 0.513, 0.5998], ["Ba", 0.5825, 0.0123, 0.9402], ["N", 0.975, 0.834, 0.3931], ["O", 0.8889, 0.3185, 0.0547], ["Ba", 0.2249, 0.9795, 0.3184], ["N", 0.2418, 0.2887, 0.27], ["O", 0.6376, 0.3599, 0.0023], ["Zn", 0.093, 0.7916, 0.4606], ["Zn", 0.4766, 0.8, 0.9656], ["Ba", 0.9513, 0.0123, 0.5488], ["Ba", 0.2916, 0.6643, 0.5219], ["Ba", 0.4628, 0.5789, 0.7886], ["O", 0.4579, 0.6297, 0.3997], ["O", 0.7512, 0.1232, 0.5542], ["O", 0.3524, 0.8378, 0.0369], ["Zn", 0.4861, 0.5229, 0.2775], ["O", 0.486, 0.6206, 0.1789], ["Ba", 0.0054, 0.605, 0.3483], ["Ba", 0.1568, 0.6942, 0.829], ["O", 0.836, 0.6453, 0.0862], ["O", 0.7743, 0.8788, 0.5216], ["Zn", 0.8396, 0.4416, 0.4051], ["Zn", 0.89, 0.3424, 0.7322], ["O", 0.1056, 0.1284, 0.4831], ["Zn", 0.6875, 0.9918, 0.5859], ["Zn", 0.1835, 0.4287, 0.2673], ["Zn", 0.2097, 0.4658, 0.9245], ["Ba", 0.907, 0.028, 0.0596], ["Ba", 0.0397, 0.2823, 0.9057], ["Zn", 0.383, 0.817, 0.7646], ["O", 0.9387, 0.6999, 0.8483], ["N", 0.495, 0.8526, 0.8262], ["O", 0.3054, 0.571, 0.927], ["O", 0.6084, 0.7559, 0.002], ["Zn", 0.6551, 0.4128, 0.8616], ["O", 0.6097, 0.7986, 0.321], ["Ba", 0.2867, 0.2595, 0.4737], ["Zn", 0.542, 0.9323, 0.7123], ["O", 0.169, 0.0804, 0.7107], ["O", 0.8521, 0.8728, 0.9559], ["Zn", 0.4669, 0.4877, 0.4634], ["Zn", 0.4701, 0.0977, 0.5532], ["O", 0.7662, 0.3061, 0.8204], ["O", 0.0647, 0.5134, 0.9222], ["Zn", 0.8818, 0.7284, 0.9853], ["Ba", 0.06, 0.4574, 0.5827], ["O", 0.0913, 0.6536, 0.5236], ["O", 0.4727, 0.1618, 0.8754], ["Ba", 0.3015, 0.209, 0.7645], ["N", 0.4627, 0.2364, 0.5973], ["Ba", 0.8887, 0.719, 0.5955], ["Zn", 0.4814, 0.7351, 0.2884], ["O", 0.1002, 0.4237, 0.3974], ["O", 0.6411, 0.5612, 0.8607], ["O", 0.5268, 0.3888, 0.7754], ["O", 0.2307, 0.3219, 0.9157], ["Ba", 0.8423, 0.0839, 0.8013], ["Ba", 0.652, 0.564, 0.0543], ["Ba", 0.6343, 0.2559, 0.4303], ["Ba", 0.6105, 0.1911, 0.1279], ["O", 0.1476, 0.5503, 0.1969], ["Ba", 0.7019, 0.8252, 0.155], ["O", 0.3118, 0.0502, 0.151], ["Zn", 0.8364, 0.3062, 0.192], ["O", 0.8955, 0.4141, 0.2736], ["O", 0.2944, 0.7536, 0.6926], ["Zn", 0.7987, 0.0837, 0.2776], ["Zn", 0.3072, 0.1905, 0.1764], ["Ba", 0.042, 0.2518, 0.3446], ["O", 0.5543, 0.9866, 0.1364], ["N", 0.4851, 0.3982, 0.3509], ["Ba", 0.7056, 0.7544, 0.8261], ["N", 0.5335, 0.9616, 0.5719], ["O", 0.0767, 0.9676, 0.1748]]}, "run_times": ["r²SCAN and HSE06 on the channel's crystal in our DFT code (4 atoms): 11 s on 16 vCPUs (Intel Xeon).", "melt, quench and vibrations of the glass with PET-MAD, 6 runs (111 atoms): 1,650 to 3,143 s each on 4 vCPUs (AMD EPYC).", "r²SCAN relaxation of the glass in our DFT code, 6 runs (111 atoms): 178 to 2,429 s each on 16 vCPUs (AMD EPYC, Intel Xeon).", "levels of the glass in our DFT code, once with HSE06 and twice with dielectric-dependent PBE0, 6 runs (111 atoms): 497 to 896 s each on 16 vCPUs (AMD EPYC).", "melt and quench of the insulator on the channel with PET-MAD, 10 runs (291 atoms): 720 to 1,824 s each on 16 vCPUs (AMD EPYC, Intel Xeon).", "r²SCAN relaxation of the stack in our DFT code, 10 runs (381 atoms): 644 to 1,978 s each on 16 vCPUs (AMD EPYC, Intel Xeon)."]}